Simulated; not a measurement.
{"formula": "Cs2AgYI6", "space_group": "Fm-3m", "property": "Bader charges", "method": {"name": "r²SCAN+rVV10, with Bader's analysis of the density", "program": "our DFT code", "known_error": "In our tests on over 100 crystals, our DFT code's and VASP's mean charges of an element differed by 0.01 e in the median, and by about 0.3 e at most, in perchlorates, where our DFT code's match a calculation with all the electrons."}, "notes": ["A Bader charge is not an oxidation state: in a salt it's usually smaller, and in an alloy it also counts how the atoms share the space.", "Our own script averages the atoms' charges, and gives any maximum of the density on a bond between two like atoms of a non-metal or metalloid to those atoms.", "The values leave out spin–orbit coupling.", "The remaining notes are on the crystal's structure and ground state.", "r²SCAN+rVV10 puts Cu's and Ag's filled d levels too high, so such a compound's gap is typically 1 to 2 eV too narrow, and can close.", "With spin–orbit coupling a gap in r²SCAN+rVV10 is usually too narrow, so it needn't be nearer the real one than the gap without."], "values": {"mean_charges_e": {"Cs": 0.86, "Ag": 0.44, "Y": 1.95, "I": -0.69}, "mean_basin_volumes_Å3": {"Cs": 43.2, "Ag": 20.0, "Y": 15.7, "I": 50.9}}, "structure": {"cell": {"a": 11.965}, "sites": [["Cs", "8c", 0.25, 0.25, 0.25], ["Ag", "4a", 0, 0, 0], ["Y", "4b", 0.5, 0.5, 0.5], ["I", "24e", 0.2494, 0, 0]], "relaxed_in": "r²SCAN+rVV10", "starting_structure": "a calculated one from the Materials Project"}, "ground_state": {"method": "r²SCAN+rVV10", "program": "our DFT code", "energy_above_hull_meV_per_atom": 17, "magnetic_order": "none"}, "run_times": {"this_property": ["Our DFT code, r²SCAN+rVV10 single point with Bader charges (10 atoms, 5×5×5 k-mesh): 36 s on 4 vCPUs (Intel Xeon)."]}}